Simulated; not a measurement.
{"formula": "GeSi3", "space_group": "P-4m2", "property": "a dopant's or impurity's charge states, levels and formation energy", "of": {"defect": "Br on Ge's site"}, "series": ["Guests on Ge's site in GeSi3 (P-4m2)", "Br on Ge's site in different crystals"], "results": {"r²SCAN": {"method": {"name": "r²SCAN supercell at one k-point, searched from several starting structures in PBEsol, corrected for its size, and set against HSE06's band edges, with the energies of the states that are stable or nearly so from a larger supercell of 96 atoms at four k-points", "program": "VASP 6.6.1 for the supercells and the alignment of the band edges, and our DFT code for the host's permittivities, gap in HSE06 and competing phases, with our own scripts for the search, the relaxations and the size correction", "known_error": "As it's run here, against 16 measured levels of s and p elements on a site (12 in Si or Ge), this method was 0.09 eV off on average, or 7% of the gap (34% at worst), where guessing mid-gap is 31% off. That passed our mark. It gave no value for 2 more. For impurities of all sorts it missed our pass mark in Ge, since it lacked over a fifth of the levels and it often mistook the change from one guest to another: 29 levels were 24% of the gap off on average, and mostly too high. The tests of the method as it's run here weren't blind: the calculation, and our rules for which values count, were refined after results on those cases had been seen, though nothing was fitted to them. Formation energies were checked only for 8 interstitial 3d metals in Si, and were 0.43 eV (16%) from measured ones on average, and mostly too low.", "formation_energies": "They are VASP's, all lowered by 0.01 eV, which is our DFT code's difference from it on single points at a charge of +1, each with its own elements. That is because VASP's PAW files here are lighter."}, "values": {"host_band_gap_in_HSE06_eV": 0.92, "stable_charges": [1, 0], "transition_levels": [{"charges": "+1/0", "above_valence_band_eV": 0.72, "below_conduction_band_eV": 0.21}], "formation_energy_with_fermi_level_at_valence_band_top_eV": {"+2": 3.66, "+1": 3.65, "0": 4.37, "-1": 5.6}, "formation_energy_with_fermi_level_in_mid_gap_eV": 4.11, "growth_for_these_energies": {"favours_the_defect": "most", "chemical_potentials_from_elements_at_0_K_eV": {"Br": -1.15, "Ge": 0.0}, "in_equilibrium_with": ["the phases into which the crystal would decompose, in its place", "elemental Ge", "elemental Si", "solid SiBr₄ from the Materials Project"]}, "unpaired_electrons": {"+1": 0, "0": 1}, "capture_of_a_carrier": {"check_of_the_relaxation_energy": {"method": "r²SCAN in VASP, on its own structures, corrected for each cell's size", "in_the_first_supercell_at_one_k_point_eV": 0.28, "in_96_atoms_with_four_k_points_eV": 0.18, "note": "If the defect's level is nearly degenerate, those four can hide a real Jahn–Teller distortion, and that cell's value may itself be too low."}, "doubt": "In r²SCAN a larger supercell with four k-points makes the relaxation energy 36% lower. If the defect's level is nearly degenerate, those four can hide a real Jahn–Teller distortion, and that cell's value may itself be too low. Neither cell's value is known to be right. This capture's own is the first cell's, so it and the distance, Huang–Rhys factor, barrier and emission that go with it can't be trusted. The zero-phonon line doesn't depend on it.", "charge_before": 0, "captures": "hole", "zero_phonon_line_eV": 0.72, "relaxation_energy_eV": 0.28, "mean_phonon_energy_meV": 17, "huang_rhys_factor": null, "classical_barrier_to_nonradiative_capture_eV": null, "emission_peak_if_radiative_eV": null, "emission_width_at_300_K_eV": null}}, "bader_charges": {"method": "Bader's partition of r²SCAN's density in our DFT code, on VASP's structures and spins, in units of e. They are usually much smaller than formal charges.", "doubt": "For this defect, or for many in silicon, our DFT code warned of the partition, or left some electrons in basins without a nucleus. So all these charges may be far off.", "by_the_cell's_charge": {"+1": {"guest": -0.51, "atom_that_it_replaces": -0.37, "nearest_neighbours": [{"element": "Si", "count": 4, "mean_charge": -0.16, "in_the_perfect_crystal": 0.16}]}, "0": {"guest": -0.53, "atom_that_it_replaces": -0.37, "nearest_neighbours": [{"element": "Si", "count": 3, "mean_charge": -0.11, "in_the_perfect_crystal": 0.17}]}}}, "second_code": {"method": "Our DFT code repeated the stable states in r²SCAN as single points on VASP's structures and spins, with its own PAW files and its own energies of the elements. It then searched each for a lower electronic state, with the spin free and the atoms held. The structures, the band edges, any change in a larger supercell and any hydrogen-like estimate are taken from the first calculation, so those aren't checked.", "levels_above_valence_band": {"(+1/0)": {"VASP_eV": 0.72, "dft_eV": 0.72, "difference_as_percent_of_the_gap": 0.1}}, "formation_energy_from_the_elements_in_mid_gap": {"VASP_eV": 2.97, "dft_eV": 2.96, "difference_as_percent": -0.3}, "search_by_charge": {"+1": "It found no state more than 0.05 eV lower.", "0": "It found no state more than 0.05 eV lower."}}, "g0w0": {"method": "Our DFT code ran G₀W₀ from r²SCAN, without spin–orbit coupling, on the host's own cell, with a k-mesh of 4×4×3, and on the defect's closed shells, with the supercell's 48 sites and one k-point. A closed shell's quasiparticle gives the level with the atoms held, and our own code corrects that for the cell's size, taking its charge as a point. VASP's energy of the relaxation that follows is added where an electron leaves, and subtracted where one arrives. A level that takes several electrons at once is the mean of its steps. These levels weren't converged in the cell's size or checked against measurements, and a d or f level can depend strongly on the functional from which G₀W₀ starts.", "host's_gap_eV": 1.05, "levels": {"(+1/0)": {"r²SCAN's_level_as_percent_of_HSE06's_gap": 78, "G₀W₀'s_level_above_its_valence_band_eV": 0.78, "as_percent_of_its_gap": 75, "steps": [{"from_charge": 1, "to_charge": 0, "G₀W₀'s_level_with_the_atoms_held_eV": 0.98, "r²SCAN's_relaxation_energy_eV": 0.17, "further_fall_to_the_orientation_as_found_eV": 0.13, "note": "That relaxation is to the final state as relaxed again from its copy nearest the initial structure. The further fall is probably an artefact of this supercell and its k-point. It enters the level as a relaxation does, since the larger supercell's change counts from the orientation as found.", "change_in_a_larger_supercell_eV": 0.1}]}}}}, "HSE06": {"method": {"name": "HSE06 supercell at one k-point, with the atoms relaxed from where r²SCAN left them after a search in PBEsol, and corrected for its size, with r²SCAN's changes of energy in a larger supercell of 96 atoms at four k-points", "program": "Our DFT code, after the semilocal runs in VASP 6.6.1, with our own scripts for the search, the relaxations and the size correction", "known_error": "As it's run here, against 18 measured levels of s and p elements on a site (13 in Si or Ge), this method was 0.08 eV off on average, or 9% of the gap (36% at worst), and mostly too high, where guessing mid-gap is 32% off. That passed our mark. For impurities of all sorts it missed our pass mark in Ge, since it lacked over a fifth of the levels and it often mistook the change from one guest to another: 30 levels were 24% of the gap off on average, and mostly too high. The tests of the method as it's run here weren't blind: the calculation, and our rules for which values count, were refined after results on those cases had been seen, though nothing was fitted to them."}, "values": {"host_band_gap_eV": 0.91, "stable_charges": [2, 1, 0], "transition_levels": [{"charges": "+2/+1", "above_valence_band_eV": 0.24, "below_conduction_band_eV": 0.68}, {"charges": "+1/0", "above_valence_band_eV": 0.74, "below_conduction_band_eV": 0.17}], "capture_of_a_carrier": {"charge_before": 2, "captures": "electron", "zero_phonon_line_eV": 0.68, "relaxation_energy_eV": 0.02, "mean_phonon_energy_meV": null, "huang_rhys_factor": null, "classical_barrier_to_nonradiative_capture_eV": null, "emission_peak_if_radiative_eV": 0.65, "emission_width_at_300_K_eV": 0.08}}}, "DD-RSH-CAM": {"method": {"name": "DD-RSH-CAM supercell at one k-point, with the atoms relaxed from where r²SCAN left them after a search in PBEsol, and corrected for its size, with r²SCAN's changes of energy in a larger supercell of 96 atoms at four k-points", "program": "Our DFT code, after the semilocal runs in VASP 6.6.1, with our own scripts for the search, the relaxations and the size correction", "known_error": "As it's run here, against 16 measured levels of s and p elements on a site (13 in Si or Ge), this method was 0.10 eV off on average, or 10% of the gap (42% at worst), and mostly too high, where guessing mid-gap is 31% off. That passed our mark. It gave no value for 2 more. For impurities of all sorts it missed our pass mark in Ge, since it lacked over a fifth of the levels and it often mistook the change from one guest to another: 30 levels were 23% of the gap off on average, and mostly too high. The tests of the method as it's run here weren't blind: the calculation, and our rules for which values count, were refined after results on those cases had been seen, though nothing was fitted to them."}, "values": {"host_band_gap_eV": 0.86, "stable_charges": [1, 0], "further_charges_may_be_stable": true, "transition_levels": [{"charges": "+1/0", "above_valence_band_eV": 0.73, "below_conduction_band_eV": 0.14}]}}}, "agreement": "The functionals r²SCAN, HSE06 and DD-RSH-CAM agree that this defect can turn positive (a donor level), but not on its charges: in r²SCAN and DD-RSH-CAM it is stable at a charge of +1 and 0; in HSE06 at +2, +1 and 0. A level counts here however deep it is, and needn't dope the crystal. In DD-RSH-CAM a state at a disputed charge isn't counted, so that difference may not be real. Further charges may be stable in DD-RSH-CAM. The one level that can be compared is (+1/0): r²SCAN, HSE06 and DD-RSH-CAM put it 78%, 81% and 85% of the way up their gaps, and differ by 7% of the gap. These results aren't independent: the hybrids start from r²SCAN's structures and spins, or from each other's, and try no other charge, and r²SCAN takes HSE06's band edges.", "formation_energy_from_the_elements_in_mid_gap": {"about": "The guest comes from its element at 0 K, and any atom that it replaces returns to its own, so no compound limits their chemical potentials. The Fermi level is in the middle of HSE06's gap, and each method has its own lowest charge there. The elements have r²SCAN's structures and magnetic orders in each method, but for weak moments and moves worth under 0.05 eV, and any change that r²SCAN found in a larger supercell is added in each. Unless it's noted otherwise, the r²SCAN and rev-vdW-DF2 values are VASP's, shifted by our DFT code's difference from it on single points in r²SCAN. The HSE06 value comes from the same code and supercells as its levels, with no dispersion forces. The rev-vdW-DF2 value comes from single points in VASP on r²SCAN's structures and spins, at each charge within 0.5 eV of the lowest in r²SCAN. HSE06's and rev-vdW-DF2's formation energies haven't been checked against measurements.", "r²SCAN": {"program": "VASP, shifted towards our DFT code", "charge": 1, "energy_eV": 2.96}, "HSE06": {"program": "our DFT code", "charge": 1, "energy_eV": 3.09, "by_charge_with_fermi_level_at_valence_band_top_eV": {"+2": 2.39, "+1": 2.63, "0": 3.37}}, "rev-vdW-DF2": {"program": "VASP, shifted towards our DFT code", "charge": 1, "energy_eV": 2.6}, "agreement": {"on_the_sign": "they agree", "spread_eV": 0.49, "spread_as_percent_of_the_mean_size": 17}}, "explaining_quantities": {"about": "These are for the first supercell, and the charges that came out stable, except those whose energy is only an estimate. Each functional relaxes from the last one's structure, and stops once it's predicted to gain under 8 meV more (16 in r²SCAN, after its first step), so distances may be a few hundredths of an Å off its own minimum, or still the last one's. One k-point can split bonds that should be equal, by as much as 6% for a soft centre in a narrow gap, and so a splitting of that size doesn't show a real distortion. A guest's move off its site may be false too. Orbitals are Kohn–Sham ones at the supercell's one k-point, which misses the band edges, and count from that functional's own valence-band top with no correction for the cell's charge, so they aren't transition levels. The nearest atoms needn't all be bonded.", "host_band_edges_on_r²SCAN's_structure_with_the_mean_potentials_aligned": {"r²SCAN": {"valence_band_top_eV": 0.0, "conduction_band_bottom_eV": 0.57}, "HSE06": {"valence_band_top_eV": -0.23, "conduction_band_bottom_eV": 0.69}}, "host_static_permittivity_in_r²SCAN_principal_values": [12.4, 12.4, 12.4], "r²SCAN": {"moments_and_shares": "within VASP's atomic spheres", "nearest_atoms_of_the_replaced_atom_Å": {"Si": [2.39, 2.39, 2.4, 2.4]}, "by_charge": {"+1": {"no_atom_moved_in_this_functional": true, "nearest_atoms_Å": {"Si": [2.57, 2.64, 2.82, 2.85]}, "guest_off_its_site_Å": 0.16, "largest_move_of_a_host_atom_Å": 0.35, "the_cell's_moment_μB": 0, "highest_filled_orbital": {"eV": 0.22, "percent_on_the_guest": 8}, "lowest_empty_orbital": {"eV": 0.85, "percent_on_the_guest": 12}}, "0": {"nearest_atoms_Å": {"Si": [2.56, 2.62, 2.7, 3.18]}, "guest_off_its_site_Å": 0.48, "largest_move_of_a_host_atom_Å": 0.39, "the_cell's_moment_μB": 1, "moment_on_the_guest_μB": 0.04, "highest_filled_orbital": {"eV": 0.33, "percent_on_the_guest": 8}, "lowest_empty_orbital": {"eV": 0.97, "percent_on_the_guest": 8}}}}, "HSE06": {"moments_and_shares": "Hirshfeld's and Voronoi's, in our DFT code", "nearest_atoms_of_the_replaced_atom_Å": {"Si": [2.39, 2.39, 2.4, 2.4]}, "by_charge": {"+2": {"nearest_atoms_Å": {"Si": [2.57, 2.61, 2.78, 2.88]}, "guest_off_its_site_Å": 0.15, "largest_move_of_a_host_atom_Å": 0.37, "the_cell's_moment_μB": 1, "moment_on_the_guest_μB": 0.06, "highest_filled_orbital": {"eV": 0.14, "percent_on_the_guest": 6}, "lowest_empty_orbital": {"eV": 0.72, "percent_on_the_guest": 6}}, "+1": {"nearest_atoms_Å": {"Si": [2.57, 2.64, 2.83, 2.86]}, "guest_off_its_site_Å": 0.17, "largest_move_of_a_host_atom_Å": 0.36, "the_cell's_moment_μB": 0, "highest_filled_orbital": {"eV": 0.37, "percent_on_the_guest": 6}, "lowest_empty_orbital": {"eV": 1.22, "percent_on_the_guest": 7}}, "0": {"nearest_atoms_Å": {"Si": [2.54, 2.6, 2.69, 3.17]}, "guest_off_its_site_Å": 0.48, "largest_move_of_a_host_atom_Å": 0.38, "the_cell's_moment_μB": 1, "moment_on_the_guest_μB": 0.08, "highest_filled_orbital": {"eV": 0.49, "percent_on_the_guest": 6}, "lowest_empty_orbital": {"eV": 1.33, "percent_on_the_guest": 5}}}}, "DD-RSH-CAM": {"moments_and_shares": "Hirshfeld's and Voronoi's, in our DFT code", "nearest_atoms_of_the_replaced_atom_Å": {"Si": [2.39, 2.39, 2.4, 2.4]}, "by_charge": {"+2": {"is_settled": false, "no_atom_moved_in_this_functional": true, "nearest_atoms_Å": {"Si": [2.58, 2.61, 2.77, 2.87]}, "guest_off_its_site_Å": 0.16, "largest_move_of_a_host_atom_Å": 0.36, "the_cell's_moment_μB": 1, "moment_on_the_guest_μB": 0.06, "highest_filled_orbital": {"eV": 0.08, "percent_on_the_guest": 6}, "lowest_empty_orbital": {"eV": 0.67, "percent_on_the_guest": 6}}, "+1": {"no_atom_moved_in_this_functional": true, "nearest_atoms_Å": {"Si": [2.57, 2.64, 2.82, 2.85]}, "guest_off_its_site_Å": 0.16, "largest_move_of_a_host_atom_Å": 0.35, "the_cell's_moment_μB": 0, "highest_filled_orbital": {"eV": 0.28, "percent_on_the_guest": 6}, "lowest_empty_orbital": {"eV": 1.19, "percent_on_the_guest": 7}}, "0": {"nearest_atoms_Å": {"Si": [2.54, 2.6, 2.69, 3.15]}, "guest_off_its_site_Å": 0.47, "largest_move_of_a_host_atom_Å": 0.37, "the_cell's_moment_μB": 1, "moment_on_the_guest_μB": 0.08, "highest_filled_orbital": {"eV": 0.39, "percent_on_the_guest": 6}, "lowest_empty_orbital": {"eV": 1.25, "percent_on_the_guest": 5}}}}}, "structure": {"host": {"relaxed_in": "r²SCAN", "relaxed_by": "our DFT code", "cell": {"a": 3.886, "c": 5.493}, "sites": [["Ge", "1a", 0, 0, 0], ["Si", "1c", 0.5, 0.5, 0.5], ["Si", "2g", 0, 0.5, 0.2549]], "starting_structure": "an ordered model of a disordered alloy, made by putting other elements into a structure from the Materials Project or the Crystallography Open Database and relaxing it with the learned potential PET-OMat"}, "defect_in_r²SCAN": {"supercell_vectors_Å": [[-3.886, -7.771, -5.493], [3.886, -7.771, 5.493], [-7.771, 3.886, 5.493]], "the_16_nearest_atoms_from_the_guest_by_charge_Å": {"+1": [["Si", -2.14, 0.0, -1.43], ["Si", 2.18, 0.01, -1.49], ["Si", -0.06, -2.19, 1.77], ["Si", -0.04, 2.22, 1.78], ["Si", 1.91, -1.99, -2.64], ["Si", -1.95, -1.99, -2.63], ["Si", -1.96, 2.0, -2.63], ["Si", 1.93, 2.01, -2.65], ["Ge", 3.86, 0.02, 0.2], ["Ge", -0.03, -3.87, 0.13], ["Ge", -0.02, 3.89, 0.13], ["Ge", -3.89, 0.0, 0.18], ["Si", 1.95, -1.93, 2.94], ["Si", 1.96, 1.96, 2.94], ["Si", -2.03, -1.93, 2.95], ["Si", -2.02, 1.96, 2.95]], "0": [["Si", -0.37, 2.17, 1.31], ["Si", -0.39, -2.22, 1.33], ["Si", 1.87, -0.01, -1.95], ["Si", -2.53, -0.04, -1.92], ["Ge", 3.56, -0.01, -0.28], ["Si", 1.62, 1.96, 2.51], ["Si", 1.61, -1.99, 2.51], ["Ge", -0.39, 3.84, -0.33], ["Ge", -0.38, -3.89, -0.32], ["Si", -2.35, 1.93, 2.51], ["Si", -2.37, -1.97, 2.51], ["Si", 1.58, 1.97, -3.1], ["Si", 1.57, -2.0, -3.09], ["Si", 1.6, -0.02, 3.78], ["Si", 3.51, 1.94, 1.1], ["Si", 3.5, -1.97, 1.11]]}}}, "notes": {"on all the methods": ["Charges from +3 to −1 were calculated, in a supercell of 48 atoms whose images lie 10.3 Å apart. There, at one mean-value k-point, away from Γ, VASP relaxed 57 defect structures with PBEsol, and then, with r²SCAN, the best at each charge that the defect held. A relaxation stops, often at its first step in the second functional, once it is predicted to gain under 4 meV more in the first or 8 meV in the second (16 after its first step), and that gain is counted. One that runs out of steps may have up to 50 meV left. The size correction (after Kumagai and Oba) uses a static permittivity of 12.4. Of the structures in PBEsol, 36 began from random distortions, at charges of +3, +2, +1, 0 and −1. Where PBEsol left other forms near the best there, the lowest few were relaxed in r²SCAN too. Last, three in PBEsol began from the best structure of a nearby charge. That stage found no clearly lower state that is counted.", "Only the nearest neighbours are listed, so longer bonds may be left out.", "Every value leaves out spin–orbit coupling, which in r²SCAN narrows the host's gap by 0.04 eV (7%).", "The host was relaxed with its symmetry kept. On a coarser k-mesh that both codes took, VASP's gap with the supercell's PAW files differs from our DFT code's in HSE06 by +0.010 eV (+1.1%), and in DD-RSH-CAM by +0.031 eV (+3.5%).", "DD-RSH-CAM's share of exact exchange comes from the electronic permittivity in r²SCAN, and wasn't made self-consistent. Fitted to the screening in the random-phase approximation on r²SCAN's bands, its inverse range is 1.23 Å⁻¹.", "The search can still miss a lower structure. In 91 settled defects of a random sample, twelve further random starting structures at each charge that they held lowered the least energy at some Fermi level by over 0.1 eV in 11, in r²SCAN's first supercell. The median of those falls was 0.4 eV (17% of the gap), and the largest 1.9 eV. Counting unstable charges too, 27 of 424 states fell by over 0.1 eV. This record's values include no such further random structures.", "To scale any error here, 0.1 eV is 11% of this crystal's gap in HSE06. The tests and other runs of ours that the methods' notes cite mostly used earlier builds of the programs."], "on r²SCAN": ["Aligned by the mean electrostatic potential, HSE06's valence-band top lies 0.23 eV below r²SCAN's, and its conduction-band bottom 0.12 eV above r²SCAN's, whose gap is 0.57 eV with the supercell's settings. Unless it is said below, a deep level stays put while those edges move, so its depth changes by that edge's shift.", "With r²SCAN, VASP also relaxed the states that are stable or nearly so in a larger supercell, of 96 atoms whose images lie 13.5 Å apart, and corrected them likewise. That changed their energies by −0.01 eV at +3, −0.01 eV at +2, +0.07 eV at +1, +0.17 eV at 0 and +0.33 eV at −1. In that cell they and the perfect crystal were last relaxed with four k-points in place of one, which by itself changed their energies by up to 0.20 eV, except that a state with a trapped or a widely spread carrier kept one, and takes that change from a state without it. The results include those changes, while the structures and the relaxation that follows a capture are the first cell's. Any other charge takes the change of the nearest one that was repeated. Counting from the valence-band top, the first cell alone gave (+1/0) at 0.62 eV. A still larger cell might move (+1/0) by up to as much again, either way.", "No negative state was found to be stable in the gap (though the crossing (0/−1) lies only 0.31 eV inside the conduction band).", "At a charge of +1, it has 4 Si at 2.57 to 2.85 Å, where Ge had 4 Si at 2.39 Å. At a charge of 0, with one unpaired electron and 55% of the atoms' spin on one Si, it has 3 Si at 2.56 to 2.70 Å, where Ge had 4 Si at 2.39 Å (of which 1 Si is now 3.18 Å away), and lies 0.5 Å off the site.", "At a charge of −1 it or the atoms near it can rearrange, but the best such structure that was found misses being stable by 0.31 eV where it comes nearest: it has 3 Si at 2.52 to 2.80 Å, where Ge had 4 Si at 2.39 Å (of which 1 Si is now 3.81 Å away), and lies 0.3 Å off the site, and one Si atom has moved 1.1 Å away from the defect's site.", "These energies put the crystal 8 meV per atom above its competing phases of other formulas, which is within the functional's error, so it is taken as level with them, which narrows the chemical potentials' range or fixes them.", "At a charge of 0 the defect can capture a hole from the valence-band top, which frees 0.72 eV. The atoms then move, by 5.1 amu^½ Å in mass-weighted distance, and give 0.28 eV to phonons. By the forces that set off that motion, the phonons' mean energy is 17 meV. Any error in HSE06's gap passes into these energies. In our tests of an earlier version of this method in GaN, emission peaks were 0.15 to 0.9 eV too low, or 4 to 26% of its gap. In r²SCAN a larger supercell with four k-points makes the relaxation energy 36% lower. If the defect's level is nearly degenerate, those four can hide a real Jahn–Teller distortion, and that cell's value may itself be too low. Neither cell's value is known to be right. This capture's own is the first cell's, so it and the distance, Huang–Rhys factor, barrier and emission that go with it can't be trusted. The zero-phonon line doesn't depend on it.", "These numbers aren't settled, and are only for information. With the Fermi level at the valence-band top, the formation energy came out at 3.81 eV at a charge of +3.", "Br₂ is taken as no richer than at 1000 K and 1 bar, and all else is at 0 K.", "At a charge of +2, where it isn't stable, the last carriers may be the band's own, which only so small a cell holds near the defect.", "The chemical potentials rest on energies at 0 K in r²SCAN, by our DFT code, of the elements, the host and any competing phases, each relaxed within its symmetry and searched for lower magnetic states in small cells. Those phases were picked from lists of known and predicted crystals by earlier calculations and learned potentials' estimates, so one may have been missed. Unmeasured cells that seem to be only the host with a little of the guest weren't counted.", "The potentials depend on a compound that is made of molecules, and is counted as a solid at 0 K. If it's a gas in a real growth, the defect's cost could differ by an eV or more."], "on HSE06": ["Our DFT code then relaxed the perfect cell and six of the defect's structures in HSE06, on the same lattice. The perfect cell's atoms hardly moved. The valence-band top and the gap of 0.91 eV are HSE06's by our DFT code for the crystal's own cell, whose atoms were relaxed likewise, but on a k-mesh and with its symmetry kept. That narrowed the gap by 0.01 eV.", "The study in r²SCAN doesn't give +2 as a stable charge. In the hybrid, our test of the orbitals doesn't show the last carriers there to be the band's own. They may still lie largely on the host's atoms, so that charge is less sure.", "At each structure's end our DFT code searched for a lower electronic state, with the net spin free. The atoms were held in that search, so it can miss a state that is lower only once they have moved. For the states that count it found none more than 0.03 eV lower.", "With r²SCAN, VASP also relaxed the states that are stable or nearly so in a larger supercell, of 96 atoms whose images lie 13.5 Å apart, and corrected them likewise. That changed their energies by −0.01 eV at +3, −0.01 eV at +2, +0.07 eV at +1, +0.17 eV at 0 and +0.33 eV at −1. In that cell they and the perfect crystal were last relaxed with four k-points in place of one, which by itself changed their energies by up to 0.20 eV, except that a state with a trapped or a widely spread carrier kept one, and takes that change from a state without it. HSE06 wasn't run in that cell, and its energies at those charges are given the same changes. A still larger cell might move a level by up to as much again, either way. Any other charge takes the change of the nearest one that was repeated.", "As the Fermi level rises through the gap, the defect's charge goes from +2 to +1, then 0. (+2/+1) lies 0.24 eV above the valence-band top and 0.68 eV below the conduction-band bottom. (+1/0) lies 0.74 eV above the valence-band top and 0.17 eV below the conduction-band bottom. No negative state was found to be stable in the gap (though the crossing (0/−1) lies only 0.26 eV inside the conduction band).", "Counting from the valence-band top, the study from r²SCAN's energies, in HSE06's gap of 0.92 eV on r²SCAN's structure, has (+1/0) at 0.72 eV.", "At a charge of +2, with one unpaired electron and 35% of the atoms' spin on two Si, it has 4 Si at 2.57 to 2.88 Å, where Ge had 4 Si at 2.39 Å. At a charge of +1, it has 4 Si at 2.57 to 2.86 Å, where Ge had 4 Si at 2.39 Å. At a charge of 0, with one unpaired electron and 47% of the atoms' spin on one Si, it has 3 Si at 2.54 to 2.69 Å, where Ge had 4 Si at 2.39 Å (of which 1 Si is now 3.17 Å away), and lies 0.5 Å off the site.", "At a charge of −1 it can rearrange, but the best such structure that was found misses being stable by 0.26 eV where it comes nearest: it has 3 Si at 2.50 to 2.81 Å, where Ge had 4 Si at 2.39 Å (of which 1 Si is now 3.80 Å away), and lies 0.3 Å off the site, and one Si atom has moved 1.1 Å away from the defect's site.", "The defect's own relaxation in HSE06 gained 0.01 eV at +3, 0.01 eV at +2, 0.01 eV at +1, 0.01 eV at 0 and 0.01 eV at −1.", "At a charge of +2 the defect can capture an electron from the conduction-band bottom, which frees 0.68 eV. The atoms then move, by 0.8 amu^½ Å in mass-weighted distance, and give 0.02 eV to phonons, so the emission peaks at 0.65 eV. They relax too little within the cell for the phonons' energy to be told from noise, but by a classical estimate the band is 0.08 eV wide at half its height at 300 K. As it came, that energy is 38 meV, for a Huang–Rhys factor of 0.6, which is only for information. The two states' parabolas cross 4.4 eV up, which is the classical barrier to capture without light. Any error in HSE06's gap passes into these energies. With so little relaxation the barrier can't be told from noise either. This hybrid's light, as it's calculated here, wasn't checked against measurement. This capture's relaxation rests on one k-point in the first supercell, and has no usable check on more. ", "That near the valence-band top, and at so high a charge, (+2/+1) may not lie in the gap at all, given the error of the correction for the cell's size."], "on DD-RSH-CAM": ["Our DFT code then relaxed the perfect cell and six of the defect's structures in DD-RSH-CAM, on the same lattice. The perfect cell's atoms hardly moved. The valence-band top and the gap of 0.86 eV are DD-RSH-CAM's by our DFT code for the crystal's own cell, whose atoms were relaxed likewise, but on a k-mesh and with its symmetry kept. That narrowed the gap by 0.03 eV. DD-RSH-CAM's share of exact exchange falls from 100% at short range to 8% at long range, which is the inverse of the crystal's electronic permittivity, and is half way between at 0.4 Å.", "A charge of +2 isn't counted, since its last carriers may belong to the host, and stay near the defect only in so small a cell. But it may be a real state of the defect.", "At each structure's end our DFT code searched for a lower electronic state, with the net spin free. The atoms were held in that search, so it can miss a state that is lower only once they have moved. For the states that count it found none more than 0.03 eV lower.", "With r²SCAN, VASP also relaxed the states that are stable or nearly so in a larger supercell, of 96 atoms whose images lie 13.5 Å apart, and corrected them likewise. That changed their energies by −0.01 eV at +3, −0.01 eV at +2, +0.07 eV at +1, +0.17 eV at 0 and +0.33 eV at −1. In that cell they and the perfect crystal were last relaxed with four k-points in place of one, which by itself changed their energies by up to 0.20 eV, except that a state with a trapped or a widely spread carrier kept one, and takes that change from a state without it. DD-RSH-CAM wasn't run in that cell, and its energies at those charges are given the same changes. A still larger cell might move a level by up to as much again, either way. Any other charge takes the change of the nearest one that was repeated.", "As the Fermi level rises through the gap, the defect's charge seems to go from +2 to +1, then 0. (+2/+1) isn't settled, and came out 0.17 eV above the valence-band top and 0.70 eV below the conduction-band bottom. (+1/0) lies 0.73 eV above the valence-band top and 0.14 eV below the conduction-band bottom. No negative state was found to be stable in the gap (though the crossing (0/−1) lies only 0.21 eV inside the conduction band).", "Counting from the valence-band top, the study from r²SCAN's energies, in HSE06's gap of 0.9 eV, has (+1/0) at 0.72 eV. That puts (+1/0) 0.20 eV below HSE06's conduction-band bottom.", "At a charge of +2, with one unpaired electron and 41% of the atoms' spin on three Si, it has 4 Si at 2.58 to 2.87 Å, where Ge had 4 Si at 2.39 Å. At a charge of +1, it has 4 Si at 2.57 to 2.85 Å, where Ge had 4 Si at 2.39 Å. At a charge of 0, with one unpaired electron and 45% of the atoms' spin on one Si, it has 3 Si at 2.54 to 2.69 Å, where Ge had 4 Si at 2.39 Å (of which 1 Si is now 3.15 Å away), and lies 0.5 Å off the site.", "At a charge of −1 it can rearrange, but the best such structure that was found misses being stable by 0.21 eV where it comes nearest: it has 3 Si at 2.50 to 2.81 Å, where Ge had 4 Si at 2.39 Å (of which 1 Si is now 3.78 Å away), and lies 0.3 Å off the site, and one Si atom has moved 1.1 Å away from the defect's site.", "The defect's own relaxation in DD-RSH-CAM gained 0.00 eV at +3, 0.00 eV at +2, 0.00 eV at +1, 0.01 eV at 0 and 0.01 eV at −1.", "The following capture's numbers are only for information, and aren't settled, since one of its two states isn't counted as stable. At a charge of +2 the defect can capture an electron from the conduction-band bottom, which frees 0.70 eV. The atoms then move, by 0.8 amu^½ Å in mass-weighted distance, and give 0.03 eV to phonons, so the emission peaks at 0.67 eV. They relax too little within the cell for the phonons' energy to be told from noise, but by a classical estimate the band is 0.09 eV wide at half its height at 300 K. As it came, that energy is 39 meV, for a Huang–Rhys factor of 0.7, which is only for information. The two states' parabolas cross 4.4 eV up, which is the classical barrier to capture without light. Any error in DD-RSH-CAM's gap passes into these energies.", "That near the valence-band top, and at so high a charge, (+2/+1) may not lie in the gap at all, given the error of the correction for the cell's size."]}, "run_times": ["HSE06 single point, with a search for lower states, in our DFT code, 2 runs (48 atoms): 45 to 65 s each on 8 vCPUs (AMD EPYC).", "HSE06 relaxation, with a search for lower states, in our DFT code, 7 runs (48 atoms): 29 to 771 s each on 8 vCPUs (AMD EPYC, Intel Xeon).", "HSE06 band edges of the host in our DFT code (4 atoms): 4 s on 16 vCPUs (AMD EPYC).", "HSE06 relaxation of the host's own cell in our DFT code (4 atoms): 11 s on 8 vCPUs (Intel Xeon).", "HSE06 band edges of the host in our DFT code (4 atoms): 14 s on 8 vCPUs (Intel Xeon).", "DD-RSH-CAM single point, with a search for lower states, in our DFT code, 2 runs (48 atoms): 65 to 68 s each on 8 vCPUs (AMD EPYC, Intel Xeon).", "DD-RSH-CAM relaxation, with a search for lower states, in our DFT code, 7 runs (48 atoms): 33 to 1,030 s each on 8 vCPUs (AMD EPYC, Intel Xeon).", "DD-RSH-CAM band edges of the host in our DFT code (4 atoms): 4 s on 16 vCPUs (AMD EPYC).", "DD-RSH-CAM relaxation of the host's own cell in our DFT code (4 atoms): 11 s on 8 vCPUs (AMD EPYC).", "DD-RSH-CAM band edges of the host in our DFT code (4 atoms): 12 s on 8 vCPUs (Intel Xeon).", "HSE06 single point of a reference in our DFT code, 2 runs (2 to 4 atoms): 9 to 16 s each on 8 vCPUs (AMD EPYC).", "r²SCAN single point, with a search for lower states, in our DFT code, 3 runs (48 atoms): 25 to 58 s each on 8 vCPUs (AMD EPYC).", "r²SCAN single point of a reference in our DFT code, 2 runs (2 to 4 atoms): 4 s each on 8 vCPUs (AMD EPYC, Intel Xeon).", "G₀W₀ of the host in our DFT code (4 atoms): 14 s on 16 vCPUs (Intel Xeon).", "G₀W₀ of a doped supercell in our DFT code (48 atoms): 100 s on 16 vCPUs (Intel Xeon)."]}